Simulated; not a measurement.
{"formula": "Ba6AsSe2I3", "space_group": "C2/m", "property": "electric field gradients and quadrupole couplings", "method": {"name": "r²SCAN+rVV10", "program": "dft", "known_error": "In our tests on 74 crystals, 83 quadrupole couplings of various elements lay typically 10% from the measured ones, and within 25% four times in five, though small ones can be far off."}, "notes": ["The gradients are for atoms at rest. Vzz is the tensor's principal value of largest size. A coupling is the size of eQVzz/h, for the isotope's tabulated quadrupole moment Q (Stone, IAEA, INDC(NDS)-0833, 2021). A site's number counts its element's sites in the structure's order.", "Spin–orbit coupling is left out, which can move the gradients at and beside I. In our tests it moved some heavy elements' by next to nothing, and Bi's in Bi₂Se₃ by over half."], "caution": "Some of these results are doubtful; see the notes after them.", "values": {"sites": {"Ba1": {"Vzz_1e21_V_per_m2": -3.21, "asymmetry": 0.28, "isotope": "137Ba", "quadrupole_coupling_size_MHz": 18.3, "highest_NQR_line_MHz": 9.28}, "Ba2": {"Vzz_1e21_V_per_m2": -3.2, "asymmetry": 0.29, "isotope": "137Ba", "quadrupole_coupling_size_MHz": 18.3, "highest_NQR_line_MHz": 9.27}, "As": {"Vzz_1e21_V_per_m2": 1.96, "asymmetry": 0.02, "isotope": "75As", "quadrupole_coupling_size_MHz": 14.7, "highest_NQR_line_MHz": 7.37}, "Se": {"Vzz_1e21_V_per_m2": 1.66, "asymmetry": 0.05}, "I1": {"Vzz_1e21_V_per_m2": -1.04, "asymmetry": 0.71, "Vzz_axis": "at 51° to its shortest bond (to Ba)", "isotope": "127I", "quadrupole_coupling_size_MHz": 17.3, "highest_NQR_line_MHz": 4.79}, "I2": {"Vzz_1e21_V_per_m2": 0.72, "asymmetry": 0.12, "Vzz_axis": "at 76° to its shortest bond (to Ba)", "isotope": "127I", "quadrupole_coupling_size_MHz": 11.9, "highest_NQR_line_MHz": 3.56}}}, "structure": {"cell": {"a": 8.215, "b": 14.244, "c": 8.506, "beta": 108.78}, "sites": [["Ba", "4i", 0.2574, 0, 0.7843], ["Ba", "8j", 0.2361, 0.1646, 0.2148], ["As", "2a", 0, 0, 0], ["Se", "4g", 0, 0.3335, 0], ["I", "2d", 0, 0.5, 0.5], ["I", "4h", 0, 0.1676, 0.5]], "relaxed_in": "r²SCAN+rVV10", "starting_structure": "a calculated one from the Alexandria database"}, "ground_state": {"method": "r²SCAN+rVV10", "program": "dft", "energy_above_hull_meV_per_atom": 0, "magnetic_order": "none"}, "notes_on_the_results": {"notes": ["At I1, a coarser mesh of k-points changes the gradient by 8%.", "At I2, a coarser mesh of k-points changes the gradient by 6%.", "By Löwdin's projections, I1's p orbital along the axis of Vzz holds 1.76 electrons, and the two across it 1.76 each on average; I2's p orbital along the axis of Vzz holds 1.75 electrons, and the two across it 1.76 each on average. These counts move charge from anions to cations, so they compare only between sites with like neighbours, and to about 0.03 electron. In our tests an imbalance of under 0.2 electron followed the gradient poorly.", "At Ba1, Ba2, As and Se, a coarser mesh of k-points may change the gradient by up to a quarter, or by 0.04 × 10²¹ V/m² where it is small."]}, "run_times": {"this_property": ["r²SCAN+rVV10 single point with electric field gradients, 2 runs (12 atoms): 29 s (448 k-points) and 62 s (192 k-points) on 16 vCPUs.", "r²SCAN+rVV10 single point (12 atoms, 192 k-points): 30 s on 16 vCPUs (AMD EPYC).", "Together these used 32 vCPU-minutes."]}}